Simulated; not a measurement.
{"formula": "CsRb2Ca2Br7", "space_group": "I4/mmm", "property": "Bader charges", "method": {"name": "r²SCAN+rVV10, with Bader's analysis of the density", "program": "our DFT code", "known_error": "In our tests on over 100 crystals, our DFT code's and VASP's mean charges of an element differed by 0.01 e in the median, and by about 0.3 e at most, in perchlorates, where our DFT code's match a calculation with all the electrons."}, "notes": ["A Bader charge is not an oxidation state: in a salt it's usually smaller, and in an alloy it also counts how the atoms share the space.", "Our own script averages the atoms' charges, and gives any maximum of the density on a bond between two like atoms of a non-metal or metalloid to those atoms.", "The remaining notes are on the crystal's structure and ground state.", "The gap of a halide in r²SCAN+rVV10 is typically 25 to 35% too narrow, by our tests."], "values": {"mean_charges_e": {"Cs": 0.87, "Rb": 0.88, "Ca": 1.54, "Br": -0.82}, "mean_basin_volumes_Å3": {"Cs": 40.5, "Rb": 31.4, "Ca": 13.0, "Br": 43.2}}, "structure": {"cell": {"a": 5.621, "c": 28.267}, "sites": [["Cs", "2a", 0, 0, 0], ["Rb", "4e", 0, 0, 0.1808], ["Ca", "4e", 0, 0, 0.3983], ["Br", "2b", 0, 0, 0.5], ["Br", "4e", 0, 0, 0.2989], ["Br", "8g", 0, 0.5, 0.0979]], "relaxed_in": "r²SCAN+rVV10", "starting_structure": "a calculated one, made by putting other elements into a structure from the Materials Project or the Crystallography Open Database and relaxing it with the learned potential PET-OMat"}, "ground_state": {"method": "r²SCAN+rVV10", "program": "our DFT code", "energy_above_hull_meV_per_atom": 19, "magnetic_order": "none"}, "notes_on_the_results": {"notes": ["The basins leave out 3% of the cell, where the density is under 0.001 electrons per bohr³."]}, "run_times": {"this_property": ["Our DFT code, r²SCAN+rVV10 single point with Bader charges (12 atoms, 100 k-points): 36 s on 4 vCPUs (Intel Xeon)."]}}